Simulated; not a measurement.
{"material": "amorphous SiO₂/largely crystalline HfO₂ with an oxide layer of 75% Ba and 25% La", "family": "dipole layers between amorphous silica and largely crystalline hafnia", "design": {"dopant": "Ba", "codopant": "La", "share": 25}, "added_cations_1e14_per_cm2": {"Ba": 5.44, "La": 1.81}, "method": "Learned potentials made this structure. NEP89 quenched the two films, and PET-MAD relaxed them, and then, with every mass set to 25 u, melted the middle of the stack at 5000 K, held it at 3200 K for 4.5 ps, cooled it to 1400 K in 9 ps and then to 100 K, and relaxed it. r²SCAN at 500 eV (PAW, Γ point, dipole correction) then relaxed it for up to 12 steps, towards 0.12 eV/Å. Atoms tagged 0 stayed where the potentials put them, and those tagged 2 moved as one body. The undoped stacks' and crystalline oxides' values were calculated beforehand in the DFT code, with the same PAW files. A threshold shift is the vacuum step of a blank, which is the same stack with a layer of HfO₂, less this stack's.", "check_against_measurements": "This method missed its check: for six elements, differences between mean shifts were 0.32 V off, where 0.25 was allowed and predicting no change gives 0.44. That supports a large change's direction, and not its size. The other quantities are unchecked. No measured shift was compared for Ba.", "limits": "There is no silicon channel, gate metal or fixed charge, and the layer was put at the interface by hand. The potentials have no explicit long-range electrostatics. PET-MAD's energies favour large dipoles more than r²SCAN's do, so it probably exaggerates differences between layers. The slab's free faces can set its gap. The melt's height is fixed by an assumed volume for each oxide, which the added thickness mostly repeats.", "note": "This is one small glass. Its step scatters from glass to glass by 0.6 to 1.2 V, depending on the layer, so only the mean of many is a prediction. A state's shares are as the DFT code divides it among the atoms, and another division would give other shares.", "zero_of_the_shifts": "The blank only adds HfO₂ to HfO₂, which should shift nothing, yet its vacuum step lies 0.26 ± 0.05 V from that of the stack with no layer, for an unknown cause. So the zero of these shifts is unsure by about that much, and those from the blank were mostly more negative than the measured ones.", "threshold_shift_of_all_cells_V": {"mean": -1.266, "standard_error": 0.076, "cells": 128, "mean_from_the_stack_with_no_layer": -1.001}, "r2SCAN": {"vacuum_step_hafnia_less_silica_eV": -0.497, "slab_gap_eV": 4.128, "highest_filled_state_shares": {"O": 0.95, "Si": 0.03, "Hf": 0.0, "La": 0.0, "Ba": 0.02}, "lowest_empty_state_shares": {"O": 0.39, "Si": 0.0, "Hf": 0.6, "La": 0.0, "Ba": 0.0}, "threshold_shift_V": -1.398, "largest_force_left_eV_per_angstrom": 0.075, "dopants": {"Ba": {"effective_coordination_number": 6.42, "oxygen_bond_angstrom": 2.721, "share_of_its_oxygens_on_Si": 0.81, "share_of_its_oxygens_on_Hf": 0.25}, "La": {"effective_coordination_number": 5.03, "oxygen_bond_angstrom": 2.417, "share_of_its_oxygens_on_Si": 0.5, "share_of_its_oxygens_on_Hf": 0.7}}, "Si_O_Si_bridges": 41, "oxygens_on_one_Si": 15, "O_O_bonds": 0}, "structure_from_the_learned_potentials": {"cell_angstrom": [10.5, 10.5, 30.0], "elements": "O O O O Si Si O Si Si Si Si O O Si O O O O Si O O O Si O O O Si Si O Si Si Si Si O O O O Si O O O Si O Si O O O O Si O O O O O O Si Si O Si O O O O O Si O O O O Si O O Hf O O O O O O O O O O O O O O Hf O Hf O Hf O O Hf O O O O O Hf Hf O Hf O O O O O Hf O Hf Hf Hf O Hf O Hf O Hf O O O O O O Hf Hf Hf O Hf O O O Hf Hf Hf O O O O Hf Hf O O O La Ba Ba O O Ba Ba O Ba O Ba O La O O", "tags": "11100110101111110100100100100100010101110111101110000011010011101010010111211112112221122211221212112121222222211222121212121112221211212112111211111111111111111", "positions_angstrom": [[1.654, 4.691, 11.467], [8.259, 9.422, 17.153], [1.742, 0.778, 12.775], [1.158, 9.436, 7.478], [10.282, 9.322, 8.285], [7.139, 5.58, 12.565], [3.373, 2.96, 12.474], [3.871, 9.848, 6.793], [3.08, 4.563, 12.331], [7.702, 5.45, 6.744], [4.55, 10.453, 9.458], [3.876, 7.344, 10.539], [0.606, 6.841, 10.417], [8.83, 9.197, 13.584], [4.557, 8.447, 12.784], [2.978, 5.278, 13.756], [6.388, 6.367, 6.545], [1.968, 8.564, 11.794], [8.786, 3.986, 9.137], [4.925, 8.612, 6.623], [10.294, 4.523, 9.541], [4.45, 1.598, 9.114], [5.206, 7.167, 7.306], [10.001, 3.07, 15.704], [5.641, 7.363, 8.871], [8.546, 9.056, 5.705], [9.482, 8.508, 16.608], [4.771, 2.083, 7.601], [7.656, 3.997, 6.01], [1.112, 5.313, 10.048], [1.164, 9.407, 5.867], [3.706, 4.853, 8.201], [9.131, 0.048, 6.108], [4.928, 4.903, 9.257], [3.899, 6.18, 7.265], [8.139, 3.405, 10.456], [9.299, 10.493, 7.737], [2.153, 5.974, 14.979], [1.837, 2.248, 16.93], [0.32, 9.48, 16.732], [9.624, 7.906, 7.824], [0.489, 8.301, 11.161], [9.142, 8.325, 14.941], [1.127, 3.186, 15.821], [6.1, 10.177, 9.506], [0.422, 7.996, 5.458], [3.873, 10.085, 10.89], [6.513, 6.22, 11.091], [5.044, 6.18, 10.322], [3.931, 3.467, 7.369], [6.352, 2.299, 7.469], [4.395, 0.877, 6.558], [0.125, 0.099, 5.401], [2.744, 9.601, 5.608], [1.55, 4.768, 15.969], [2.632, 1.851, 13.501], [9.46, 7.758, 6.188], [9.851, 8.657, 12.305], [7.792, 2.586, 6.815], [8.871, 6.288, 5.968], [6.887, 4.046, 12.941], [0.913, 6.799, 14.458], [8.719, 5.825, 12.63], [8.246, 1.367, 5.825], [3.588, 8.607, 11.487], [8.867, 2.793, 8.026], [1.579, 2.854, 14.289], [2.251, 5.004, 8.9], [7.91, 5.144, 8.35], [5.912, 8.117, 13.695], [3.472, 9.816, 8.38], [10.467, 9.275, 9.9], [1.718, 2.533, 19.14], [5.522, 8.582, 15.154], [1.379, 9.52, 24.596], [7.828, 7.804, 19.252], [5.781, 6.717, 17.704], [8.188, 5.926, 20.953], [3.14, 0.771, 18.824], [6.621, 6.021, 24.599], [2.973, 9.524, 20.964], [6.336, 6.551, 13.663], [1.693, 7.769, 22.779], [9.437, 9.524, 24.546], [9.433, 6.029, 24.554], [6.903, 2.162, 16.972], [0.42, 2.564, 20.821], [5.474, 0.772, 24.168], [4.224, 4.279, 22.586], [8.066, 6.025, 23.077], [5.529, 9.281, 20.353], [4.112, 7.8, 20.481], [4.224, 0.772, 22.581], [6.949, 4.274, 22.783], [6.89, 5.952, 19.197], [6.948, 0.773, 22.783], [2.961, 6.069, 20.933], [4.18, 6.032, 24.544], [5.408, 6.229, 20.492], [3.017, 4.074, 18.881], [5.478, 4.273, 24.171], [4.278, 0.565, 20.488], [6.948, 7.773, 22.786], [4.135, 4.441, 20.442], [1.697, 0.772, 22.779], [9.476, 0.773, 22.593], [9.435, 2.523, 24.548], [6.622, 9.523, 24.599], [1.694, 4.276, 22.774], [2.812, 9.521, 23.063], [4.18, 9.524, 24.536], [9.643, 0.956, 20.474], [1.743, 9.667, 18.327], [0.231, 0.771, 24.174], [9.475, 4.276, 22.594], [5.473, 7.772, 24.172], [3.063, 9.676, 16.67], [0.232, 4.272, 24.175], [8.576, 9.655, 20.876], [0.229, 7.77, 24.177], [9.65, 7.045, 17.185], [1.378, 6.018, 24.597], [8.419, 0.909, 18.812], [1.378, 2.525, 24.59], [8.236, 4.425, 18.775], [3.291, 2.472, 20.894], [7.152, 2.642, 18.899], [2.814, 6.023, 23.066], [8.064, 9.523, 23.075], [4.181, 2.524, 24.535], [9.688, 4.282, 20.358], [6.622, 2.523, 24.595], [5.921, 1.17, 19.555], [0.48, 8.51, 19.415], [8.066, 2.523, 23.074], [9.495, 7.669, 20.456], [2.813, 2.524, 23.061], [5.772, 4.013, 19.369], [8.292, 2.543, 20.825], [9.476, 7.77, 22.593], [0.136, 6.008, 20.428], [4.559, 8.066, 16.878], [7.084, 9.713, 18.972], [4.223, 7.772, 22.583], [0.594, 0.7, 19.062], [4.338, 5.138, 11.538], [4.398, 1.097, 16.716], [5.788, 2.658, 11.242], [9.0, 5.582, 15.308], [9.046, 0.23, 13.989], [0.276, 3.822, 18.68], [1.782, 9.319, 14.465], [7.633, 8.395, 10.12], [7.273, 8.885, 13.048], [9.708, 3.25, 12.518], [5.612, 9.71, 17.625], [1.489, 6.11, 18.277], [3.736, 1.273, 14.534], [8.87, 1.099, 16.336], [3.163, 6.854, 15.908], [3.269, 8.085, 18.659]]}, "structure_after_r2SCAN": {"cell_angstrom": [10.5, 10.5, 30.0], "elements": "O O O O Si Si O Si Si Si Si O O Si O O O O Si O O O Si O O O Si Si O Si Si Si Si O O O O Si O O O Si O Si O O O O Si O O O O O O Si Si O Si O O O O O Si O O O O Si O O Hf O O O O O O O O O O O O O O Hf O Hf O Hf O O Hf O O O O O Hf Hf O Hf O O O O O Hf O Hf Hf Hf O Hf O Hf O Hf O O O O O O Hf Hf Hf O Hf O O O Hf Hf Hf O O O O Hf Hf O O O La Ba Ba O O Ba Ba O Ba O Ba O La O O", "tags": "11100110101111110100100100100100010101110111101110000011010011101010010111211112112221122211221212112121222222211222121212121112221211212112111211111111111111111", "positions_angstrom": [[1.599, 4.798, 11.455], [7.988, 9.85, 16.956], [1.376, 1.238, 12.583], [1.158, 9.436, 7.478], [10.282, 9.322, 8.285], [7.105, 5.712, 12.5], [3.345, 3.151, 12.44], [3.871, 9.848, 6.793], [3.023, 4.75, 12.304], [7.702, 5.45, 6.744], [4.521, 10.468, 9.475], [3.786, 7.448, 10.412], [0.569, 6.909, 10.369], [8.674, 9.479, 13.382], [4.492, 8.45, 12.694], [2.912, 5.509, 13.711], [6.388, 6.367, 6.545], [1.896, 8.664, 11.772], [8.786, 3.986, 9.137], [4.925, 8.612, 6.623], [10.284, 4.558, 9.5], [4.45, 1.598, 9.114], [5.206, 7.167, 7.306], [9.83, 3.3, 15.465], [5.641, 7.363, 8.871], [8.546, 9.056, 5.705], [9.239, 8.939, 16.474], [4.771, 2.083, 7.601], [7.656, 3.997, 6.01], [1.08, 5.369, 10.018], [1.164, 9.407, 5.867], [3.706, 4.853, 8.201], [9.131, 0.048, 6.108], [4.912, 4.931, 9.267], [3.899, 6.18, 7.265], [8.134, 3.395, 10.445], [9.299, 10.493, 7.737], [1.987, 6.302, 14.792], [1.644, 2.665, 16.826], [0.065, 9.913, 16.607], [9.624, 7.906, 7.824], [0.429, 8.353, 11.149], [9.023, 8.75, 14.796], [0.932, 3.53, 15.677], [6.058, 10.15, 9.556], [0.422, 7.996, 5.458], [3.781, 10.164, 10.89], [6.441, 6.326, 11.055], [4.99, 6.282, 10.268], [3.931, 3.467, 7.369], [6.352, 2.299, 7.469], [4.395, 0.877, 6.558], [0.125, 0.099, 5.401], [2.744, 9.601, 5.608], [1.25, 5.147, 15.776], [2.457, 2.094, 13.365], [9.46, 7.758, 6.188], [9.75, 8.833, 12.217], [7.792, 2.586, 6.815], [8.871, 6.288, 5.968], [6.826, 4.198, 12.926], [0.799, 7.107, 14.132], [8.667, 6.019, 12.459], [8.246, 1.367, 5.825], [3.511, 8.657, 11.431], [8.867, 2.793, 8.026], [1.545, 3.175, 14.215], [2.251, 5.004, 8.9], [7.91, 5.144, 8.35], [5.842, 8.242, 13.616], [3.472, 9.816, 8.38], [10.46, 9.332, 9.882], [1.408, 2.986, 19.015], [5.426, 8.766, 15.048], [1.013, 9.996, 24.399], [7.504, 8.253, 19.052], [5.371, 7.179, 17.661], [7.845, 6.392, 20.763], [2.852, 1.214, 18.661], [6.255, 6.498, 24.402], [2.65, 9.984, 20.759], [6.356, 6.705, 13.634], [1.327, 8.246, 22.582], [9.07, 10.001, 24.349], [9.067, 6.505, 24.357], [6.524, 2.598, 16.769], [0.065, 3.045, 20.664], [5.108, 1.248, 23.97], [3.858, 4.755, 22.389], [7.7, 6.501, 22.88], [5.207, 9.741, 20.139], [3.805, 8.246, 20.294], [3.857, 1.248, 22.384], [6.583, 4.75, 22.586], [6.554, 6.388, 19.059], [6.582, 1.249, 22.586], [2.62, 6.542, 20.725], [3.813, 6.508, 24.347], [5.091, 6.669, 20.379], [2.703, 4.536, 18.704], [5.112, 4.75, 23.974], [3.976, 1.016, 20.315], [6.582, 8.25, 22.588], [3.805, 4.913, 20.266], [1.331, 1.248, 22.582], [9.11, 1.25, 22.396], [9.069, 2.999, 24.351], [6.256, 10.0, 24.402], [1.328, 4.752, 22.576], [2.445, 9.997, 22.866], [3.814, 10.001, 24.339], [9.304, 1.43, 20.28], [1.461, 10.113, 18.205], [-0.135, 1.248, 23.977], [9.109, 4.752, 22.397], [5.107, 8.249, 23.974], [2.777, 10.083, 16.515], [-0.134, 4.749, 23.978], [8.212, 10.141, 20.658], [-0.137, 8.247, 23.98], [9.4, 7.47, 17.028], [1.012, 6.494, 24.4], [8.117, 1.389, 18.571], [1.012, 3.002, 24.393], [7.908, 4.876, 18.58], [2.938, 2.935, 20.705], [6.828, 3.105, 18.707], [2.448, 6.5, 22.869], [7.698, 10.0, 22.878], [3.815, 3.0, 24.338], [9.352, 4.743, 20.163], [6.256, 2.999, 24.398], [5.61, 1.628, 19.362], [0.149, 8.979, 19.263], [7.7, 2.999, 22.876], [9.159, 8.132, 20.265], [2.447, 3.001, 22.864], [5.451, 4.464, 19.21], [7.937, 3.008, 20.615], [9.11, 8.246, 22.396], [-0.211, 6.469, 20.234], [4.268, 8.507, 16.714], [6.782, 10.164, 18.791], [3.857, 8.248, 22.386], [0.314, 1.15, 18.955], [4.271, 5.318, 11.51], [4.082, 1.543, 16.587], [5.778, 2.753, 11.265], [9.02, 5.95, 15.048], [8.802, 0.562, 13.611], [-0.036, 4.26, 18.497], [1.509, 9.654, 14.342], [7.652, 8.391, 10.098], [7.14, 9.064, 12.9], [9.769, 2.978, 12.446], [5.329, 10.168, 17.412], [1.191, 6.555, 18.119], [3.466, 1.317, 14.336], [8.415, 1.515, 16.077], [2.899, 7.248, 15.746], [2.941, 8.527, 18.49]]}, "run_times": ["melt and quench of 2 cells with the learned potential PET-MAD, 64 runs (161 atoms): 2,527 to 5,559 s each on 4 vCPUs (AMD EPYC, Intel Xeon).", "r²SCAN relaxation, 128 runs (161 atoms): 138 to 1,475 s each on 16 vCPUs (AMD EPYC, Intel Xeon).", "HSE06 single point, 4 runs (161 atoms): 414 to 770 s each on 16 vCPUs (AMD EPYC, Intel Xeon)."]}